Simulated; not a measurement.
{"formula": "NiGa2S4", "space_group": "C2", "property": "Bader charges", "method": {"name": "r²SCAN, with Bader's analysis of the density", "program": "our DFT code", "known_error": "In our tests on over 100 crystals, our DFT code's and VASP's mean charges of an element differed by 0.01 e in the median, and by about 0.3 e at most, in perchlorates, where our DFT code's match a calculation with all the electrons."}, "notes": ["A Bader charge is not an oxidation state: in a salt it's usually smaller, and in an alloy it also counts how the atoms share the space.", "Our own script averages the atoms' charges, and gives any maximum of the density on a bond between two like atoms of a non-metal or metalloid to those atoms.", "The remaining notes are on the crystal's structure and ground state.", "r²SCAN can choose the wrong magnetic order, or give one to a crystal that really has none."], "caution": "The crystal's structure or ground state is in some doubt; see the notes after the results.", "values": {"mean_charges_e": {"Ni": 0.84, "Ga": 1.31, "S": -0.86}, "mean_basin_volumes_Å3": {"Ni": 13.0, "Ga": 12.4, "S": 26.6}}, "structure": {"cell": {"a": 7.364, "b": 10.14, "c": 5.288, "beta": 133.08}, "sites": [["Ni", "2a", 0, 0, 0], ["Ga", "2a", 0, 0.4832, 0], ["Ga", "2b", 0, 0.7386, 0.5], ["S", "4c", 0.244, 0.8572, 0.0029], ["S", "4c", 0.2492, 0.6098, 0.489]], "relaxed_in": "r²SCAN", "starting_structure": "a calculated one from the Alexandria database"}, "ground_state": {"method": "r²SCAN", "program": "our DFT code", "energy_above_hull_meV_per_atom": 52, "magnetic_order": "antiferromagnetic"}, "notes_on_the_results": {"notes": ["The remaining notes are on the crystal's structure and ground state.", "The crystal's relaxation began in space group I-4 with 7 atoms in the primitive cell, and didn't keep that symmetry.", "The crystal lies 52 meV per atom above another structure of this formula, one from the Materials Project in space group P-3m1.", "Without a U, the gap in r²SCAN of a compound with moments on an open d shell can be several times too narrow."]}, "run_times": {"this_property": ["Our DFT code, r²SCAN single point with Bader charges (28 atoms, 128 k-points, spin-polarised): 2.5 min on 16 vCPUs (Intel Xeon)."]}}